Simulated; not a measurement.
{"formula": "Cu6Ge5", "space_group": "C2/c", "property": "electric field gradients and quadrupole couplings", "method": {"name": "r²SCAN", "program": "dft", "known_error": "In our tests on 74 crystals, 83 quadrupole couplings of various elements lay typically 10% from the measured ones, and within 25% four times in five, though small ones can be far off."}, "notes": ["The gradients are for atoms at rest. Vzz is the tensor's principal value of largest size. A coupling is the size of eQVzz/h, for the isotope's tabulated quadrupole moment Q (Stone, IAEA, INDC(NDS)-0833, 2021). A site's number counts its element's sites in the structure's order."], "caution": "Some of these results are doubtful; see the notes after them.", "values": {"sites": {"Cu1": {"Vzz_1e21_V_per_m2": -2.8, "asymmetry": 0.8, "Vzz_axis": "at 12° to its shortest bond (to Cu)", "isotope": "63Cu", "quadrupole_coupling_size_MHz": 14.9, "highest_NQR_line_MHz": 8.2}, "Cu2": {"Vzz_1e21_V_per_m2": 0.85, "asymmetry": 0.75, "Vzz_axis": "towards a neighbouring Ge", "isotope": "63Cu", "quadrupole_coupling_size_MHz": 4.51, "highest_NQR_line_MHz": 2.46}, "Cu3": {"Vzz_1e21_V_per_m2": -2.32, "asymmetry": 0.65, "Vzz_axis": "towards a neighbouring Cu", "isotope": "63Cu", "quadrupole_coupling_size_MHz": 12.3, "highest_NQR_line_MHz": 6.58}, "Cu4": {"Vzz_1e21_V_per_m2": -2.24, "asymmetry": 0.38, "Vzz_axis": "towards a neighbouring Cu", "isotope": "63Cu", "quadrupole_coupling_size_MHz": 11.9, "highest_NQR_line_MHz": 6.1}, "Ge1": {"Vzz_1e21_V_per_m2": -9.82, "asymmetry": 0.25, "isotope": "73Ge", "quadrupole_coupling_size_MHz": 46.5, "highest_NQR_line_MHz": 7.71}, "Ge2": {"Vzz_1e21_V_per_m2": -9.33, "asymmetry": 0.11, "isotope": "73Ge", "quadrupole_coupling_size_MHz": 44.2, "highest_NQR_line_MHz": 7.36}, "Ge3": {"Vzz_1e21_V_per_m2": 2.71, "asymmetry": 0.15, "isotope": "73Ge", "quadrupole_coupling_size_MHz": 12.9, "highest_NQR_line_MHz": 2.14}}}, "structure": {"cell": {"a": 10.584, "b": 6.786, "c": 9.2, "beta": 100.39}, "sites": [["Cu", "4a", 0, 0, 0], ["Cu", "4e", 0, 0.1635, 0.25], ["Cu", "8f", 0.1014, 0.4884, 0.2011], ["Cu", "8f", 0.1972, 0.009, 0.8959], ["Ge", "4e", 0, 0.8035, 0.25], ["Ge", "8f", 0.1129, 0.3352, 0.4685], ["Ge", "8f", 0.2121, 0.16, 0.1449]], "relaxed_in": "r²SCAN", "starting_structure": "a guess, made by putting other elements into another crystal's structure, and relaxing or resizing it with learned potentials"}, "ground_state": {"method": "r²SCAN", "program": "dft", "energy_above_hull_meV_per_atom": 107, "magnetic_order": "none"}, "notes_on_the_results": {"notes": ["At Cu2, a coarser mesh of k-points changes the gradient by 9%.", "By Löwdin's projections, Cu1's d orbitals hold 9.71 electrons, and dxy + dx²−y² − (dxz + dyz)/2 − dz² is −0.01, with z along the axis of Vzz; Cu3's d orbitals hold 9.69 electrons, and dxy + dx²−y² − (dxz + dyz)/2 − dz² is −0.01, with z along the axis of Vzz; Cu4's d orbitals hold 9.68 electrons, and dxy + dx²−y² − (dxz + dyz)/2 − dz² is −0.02, with z along the axis of Vzz. These counts move charge from anions to cations, so they compare only between sites with like neighbours, and to about 0.03 electron. A positive imbalance makes Vzz more positive, but uneven p orbitals, which aren't counted, often outweigh it.", "At Ge1, Ge2 and Ge3, a coarser mesh of k-points may change the gradient by up to a quarter, or by 0.04 × 10²¹ V/m² where it is small."]}, "run_times": {"this_property": ["r²SCAN single point with electric field gradients, 2 runs (22 atoms): 34 s (288 k-points) and 57 s (588 k-points) on 16 vCPUs (AMD EPYC).", "r²SCAN single point (22 atoms, 288 k-points): 53 s on 16 vCPUs (AMD EPYC).", "Together these used 38 vCPU-minutes."]}}